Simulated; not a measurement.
{"formula": "Na2PaNpO6", "space_group": "P2_1/c", "property": "band gap", "method": {"name": "HSE06, without phonons or spin–orbit coupling", "program": "dft", "known_error": "We have no test on such magnets, and in our tests on four magnetic dioxides of actinides HSE06 missed the measured gap by 0.3 eV on average."}, "notes": ["Spin–orbit coupling, which is left out, splits a partly filled f shell, and may change this gap markedly.", "Coordinates of k are in the reciprocal axes of the conventional cell.", "The remaining notes are on the crystal's structure and ground state.", "Few compounds of Pa have been made, so a missing competing phase is likelier than usual.", "A partly filled 5f shell has several states in r²SCAN, and a calculation can end in one that is up to 0.1 eV per atom above the lowest, with another gap and another ranking of the magnetic orders.", "The ground state's moments on neptunium are the spins alone, without the orbital moments that spin–orbit coupling brings. The real moments on neptunium, and their order, may be quite different, or they may vanish.", "r²SCAN puts the filled 5f levels of neptunium too high and the empty ones too low, so the real gap may be much wider than r²SCAN's, as it was by 1.5 to 2 eV in our tests of three dioxides.", "r²SCAN can choose the wrong magnetic order, or give one to a crystal that really has none."], "caution": "The crystal's structure or ground state is in some doubt; see the notes after the results.", "values": {"band_gap_eV": 3.11, "gap_type": "direct", "valence_top_at": "zone-boundary point k = (0.5, 0, 0)", "conduction_bottom_at": "zone-boundary point k = (0.5, 0, 0)", "least_direct_gap_eV": 3.11, "band_gap_with_spin_orbit_eV": null}, "structure": {"cell": {"a": 5.785, "b": 5.896, "c": 10.066, "beta": 124.13}, "sites": [["Na", "4e", 0.2581, 0.0366, 0.7521], ["Pa", "2a", 0, 0, 0], ["Np", "2d", 0.5, 0, 0.5], ["O", "4e", 0.1406, 0.04, 0.2423], ["O", "4e", 0.2569, 0.6928, 0.0558], ["O", "4e", 0.3644, 0.2065, 0.0523]], "relaxed_in": "r²SCAN", "starting_structure": "a calculated one from the Alexandria database"}, "ground_state": {"method": "r²SCAN", "program": "dft", "energy_above_hull_meV_per_atom": 49, "band_gap_eV": 1.11, "band_gap_with_spin_orbit_eV": 0.97, "magnetic_order": "ferromagnetic", "kind_of_order_is_decided_in_this_method": false}, "notes_on_the_results": {"notes": ["Both edges belong to the majority spin.", "The conduction bands are as low at the zone-boundary point k = (0.5, 0.5, −0.5), to within 0.01 eV.", "HSE06 with spin–orbit coupling isn't set up here for magnets. The change that the coupling makes in r²SCAN would leave a gap of 2.96 eV, but what it does to this partly filled shell there needn't hold in HSE06.", "The remaining notes are on the crystal's structure and ground state.", "The magnetic order is undecided, since the lowest states are too close to rank with confidence.", "The gap depends on the order: in r²SCAN and on the same k-points, another state, with opposed spins and no net moment, has a gap that is 0.08 eV wider."]}, "run_times": {"this_property": ["HSE06 single point with band energies, 2 runs (20 atoms, 24 k-points, bands at 5 k-points, spin-polarised): 4.1 to 8.2 min each on 16 vCPUs (Intel Xeon).", "PBEsol+U single point, 2 runs (20 atoms, 8 k-points, spin-polarised): 24 to 47 s each on 4 vCPUs (Intel Xeon).", "PBEsol+U search for the lowest filling of the orbitals (20 atoms, 8 k-points, spin-polarised, light settings): 96 s on 4 vCPUs (Intel Xeon).", "Together these used 3.5 vCPU-hours."]}}